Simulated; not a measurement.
{"title": "HBr breaking the Si–Si back bond of (*Si)₂SiBr₂, on Si(100)-(2×1), with one H on each dimer atom (after 1 HBr)", "sort": "cleavage of a back bond", "process": "chemical etching, by neutral molecules or atoms in a vacuum, with no ions, light or solvent", "equation": "(*Si)₂SiBr₂ + HBr(g) → (*Si)SiBr₃ + *SiH", "notation": "A star marks an atom that is bound to the rest of the solid, a dot a dangling bond, and (g) one molecule or atom in the gas.", "surface": "Si(100)-(2×1), with one H on each dimer atom. On the reacting Si atom, Br took the place of H. The surface had already been through (*Si)₂(*SiH)SiBr + HBr(g) → (*Si)₂SiBr₂ + *SiH₂. Each earlier step gave the lowest such product that a search found, whatever its barrier.", "molecules": ["HBr, hydrogen bromide"], "series": [{"series": "A molecule breaks one of a surface atom's bonds (the proton's relay: none; the surface: Si(100)-(2×1), with one H on each dimer atom; the site: 1; the bond: to *Si (a back bond); the atom's end groups: Br₂; the atom's bonds to the solid: 2; the earlier steps: 1 × HBr)", "what_changes": "the etchant", "here": "HBr"}, {"series": "A molecule breaks one of a surface atom's bonds (the etchant: HBr; the proton's relay: none; the atom's end groups: Br₂; the atom's bonds to the solid: 2; the earlier steps: 1 × HBr; the kind of bond: one to the solid)", "what_changes": "the surface and its site, and where an atom has unlike bonds the one that breaks", "here": "Si(100)-(2×1), with one H on each dimer atom; site 1; (*Si)₂SiBr₂; bond to *Si (a back bond)"}, {"series": "A molecule breaks one of a surface atom's bonds (the etchant: HBr; the proton's relay: none; the surface: Si(100)-(2×1), with one H on each dimer atom; the site: 1; the atom's end groups at first: Br; the kind of bond: one to the solid; the earlier steps' gas: HBr)", "what_changes": "the number of earlier steps on that atom, and where an atom has unlike bonds the one that breaks", "here": "1, (*Si)₂SiBr₂, bond to *Si (a back bond)"}, {"series": "A molecule breaks one of a surface atom's bonds (the etchant: HX; the proton's relay: none; the surface: Si(100)-(2×1), with one H on each dimer atom; the site: 1; the bond: to *Si (a back bond); the atom's end groups: X₂; the atom's bonds to the solid: 2; the earlier steps: 1 × HX)", "what_changes": "the halogen X", "here": "Br"}], "method": {"slab": "The slab was cut from the bulk crystal, with 7 atomic layers and an H-capped back. The lowest 2 layers and their H are held. For this record DFT relaxed all but the 32 held atoms of the slab's 82 (Si₅₆H₂₄Br₂), in a periodic cell of 10.87 by 10.87 Å at 90° (1.18 nm²) that is 27.5 Å high. The cell's sides and the held atoms' places were set beforehand, with our DFT code, another plane-wave PAW code.", "dft": "Plane-wave PAW DFT in VASP 6.6.1, with a cutoff of 500 eV, a 2×2 mesh of k-points shifted from Γ by 0.5 and 0.5 of a step, Gaussian smearing of 0.01 eV and a dipole correction. Each gas is one molecule in a box, at the same cutoff. The PAW datasets are VASP's Br_GW, H_GW and Si, whose projectors are applied in real space on slabs. Structures were converged on r²SCAN+rVV10's own forces, to 0.03 eV/Å unless a doubt says otherwise, by our optimiser, in which a learned potential only chooses the next point. Each energy is then a single point from a fresh start, with its total moment held at a whole number. Where a closed shell on a slab had orbitals that polarise easily, or a narrow gap, a start with opposed moments was tried too, and a triplet if that won, if the gap was narrow or, in r²SCAN+rVV10, if one atom had filled and empty levels close together. A molecule with a small gap was tried at other total moments. Other methods began from r²SCAN+rVV10's moments, and on a slab kept an open shell's total. The lowest state is given, and that search can miss a lower one. The values in HSE06-D3(BJ), rev-vdW-DF2 and RPBE are such single points on r²SCAN+rVV10's structures, and not those methods' own minima or saddles. RPBE has no dispersion term, so can put a state that dispersion binds, as it does a large adsorbed molecule, far too high. Short launches in RPBE start each run, seed its spins, and print the charges of r²SCAN+rVV10's orbitals, which they then hold still. Their energies and forces, of which VASP can warn, aren't used. HSE06's exact exchange is on VASP's coarser grid (PRECFOCK = Fast), which by an estimate puts about 1% of such cases off by 0.02 to 0.05 eV, or over 10% of a small value.", "search": "Paths were searched with the potential PET-MAD (PET-MAD-S 1.6, learned from r²SCAN without spin), with D3(BJ) added. From 2 choices of reacting atoms it relaxed 96 poses with the bonds half made, tried to climb from 2 of them to saddles, and drove the bonds from 26 other starts, and found 6 paths, repeats included. 2 of the lowest paths were then tried in DFT. The record gives one that runs downhill from the gas if there is one, and otherwise the lowest, preferring those without side reactions. Each saddle has a negative curvature in DFT, and was followed down on both sides. A lower path, or another reaction altogether, may exist. Any barrier between the gas and the path's start wasn't searched for in DFT. Beside those counts, a second search from 22 new starts, with another learned potential, offered DFT one further path. The lowest product was also sought by a second search, from new starts.", "clusters": "A value “on a cluster” is the slab's in HSE06-D3(BJ), plus the named method's less HSE06-D3(BJ)'s on H13Br3Si6, which is cut from each structure around the reacting atoms, with H on its 11 cut bonds. A gas is its own cluster. Those runs are PySCF's, all-electron and scalar-relativistic (X2C), with density fitting and no counterpoise correction. The functionals are in x2c-TZVPPall with added diffuse functions, and the VV10 and rVV10 terms are evaluated on densities that were converged without them. Whatever the cluster leaves out, such as most of a molecule's binding by dispersion, stays the hybrid's. As a test of the cut, the change from r²SCAN+rVV10 to HSE06-D3(BJ) in the barrier differs by 0.02 eV between cluster and slab, or 2% of that value. In six steps of deposition, ωB97M-V's values on a cluster lay a mean 0.07 eV (6%) from its values on the whole slab in our DFT code, mostly binding more, and 0.19 eV (25%) for one adsorption.", "zero_point_terms": "They are harmonic, from the vibrations of 11 atoms at and around the reacting bonds, with all the others held. DFT's are from central differences of 0.03 Å, which soften the turning of an X–H, so that a free H₂'s or HF's reads up to about 200i cm⁻¹. "}, "known_errors": ["Where 17 saddles from the same search were set against experiments, mostly for small molecules on silicon and metals, r²SCAN+rVV10's energy from the gas was off by 0.38 eV on average (70% of their mean size), and too low in 16. Against seven measured activation energies of eliminations from silanes, halodisilanes and germanes in the gas, r²SCAN+rVV10 with zero-point terms was off by 0.18 eV on average (8%), and missed our mark on the changes between like reactions (0.28 eV off, or about 100% of their mean size). On those molecules ωB97M-V (7%) and CCSD(T) (5%) met our marks. The highest step of one atom's removal didn't predict the measured activation energies of eight whole etches of Si and SiO₂, and missed our mark. Three of those, all by halogens or their atoms, had a stage for which no path to a stable product was found, and the other five were off by 0.8 eV on average (about 80%). These checks, and any counts of repeated searches, are from calculations in our DFT code, another code. The quickest 26 of 28 steps that were searched afresh in both codes had the same sort of outcome, though in one a search found only a part of the path. Their r²SCAN+rVV10 barriers and other energies differed by a mean 0.018 eV (under 2%), and by at most 0.05 eV but for two reaction energies (0.13 and 0.28 eV), whose searches probably found different products. The other 2 weren't compared.", "In a random 44 steps with a whole barrier, a harder search from another seed moved that by a mean 0.04 eV (3%), and lowered no highest saddle by over 0.05 eV, but in two it found only a barrier 0.3 or 0.5 eV (5 or 48%) higher. Of eight with a partial or stray path, it lowered one by 1.05 eV (75% of those barriers' mean). Of 11 with no barrier, it gave a saddle in one. ", "Energies are electronic ones, extrapolated to no smearing, with no zero-point, thermal or entropy terms and no spin–orbit coupling. They hold for this slab and coverage, and the slab's size wasn't varied for this case.", "A surface that earlier steps prepared may not be in its lowest form. "], "doubts": ["This is the flat monohydride, whereas a wafer that was last cleaned in HF is rougher and richer in H."], "reacting_bonds": {"mechanism_searched": "The reacting Si atom gains Br, and the Si atom from which it parts gains H.", "site_and_mechanism": "directly", "bonds_to_form": ["Si49–Br83", "Si41–H84"], "bonds_to_break": ["Br83–H84", "Si49–Si41"]}, "outcome": "One saddle was found on the path.", "values": [{"quantity": "barrier", "definition": "The energy of the saddle less that of the path's start.", "eV": {"r²SCAN+rVV10": 1.33, "HSE06-D3(BJ)": 1.46, "rev-vdW-DF2": 1.22, "RPBE": 1.73, "ωB97M-V on a cluster": 1.52}, "agreement": "The slab's 3 methods with dispersion span 0.24 eV, or 18% of r²SCAN+rVV10's value.", "zero_point_term_to_add_eV": {"r²SCAN+rVV10": -0.03}}, {"quantity": "saddle's energy from the gas", "definition": "The energy of the saddle less that of the reactants apart. It's negative where the saddle lies below the gas's level.", "eV": {"r²SCAN+rVV10": 1.16, "HSE06-D3(BJ)": 1.22, "rev-vdW-DF2": 1.02, "RPBE": 1.75, "ωB97M-V on a cluster": 1.33}, "agreement": "The slab's 3 methods with dispersion agree on the sign, and span 0.20 eV, or 17% of r²SCAN+rVV10's value. RPBE, without dispersion, has the same sign as r²SCAN+rVV10.", "zero_point_term_to_add_eV": {"r²SCAN+rVV10": -0.01}}, {"quantity": "reverse barrier", "definition": "The energy of the saddle less that of the path's end.", "eV": {"r²SCAN+rVV10": 1.75, "HSE06-D3(BJ)": 1.72, "rev-vdW-DF2": 1.56, "RPBE": 1.9, "ωB97M-V on a cluster": 1.95}, "agreement": "The slab's 3 methods with dispersion span 0.19 eV, or 11% of r²SCAN+rVV10's value.", "zero_point_term_to_add_eV": {"r²SCAN+rVV10": -0.08}}, {"quantity": "adsorption energy", "definition": "The energy of the path's start less that of the reactants apart. It's negative where the gas binds, before it reacts. Only places near the reacting sites were searched.", "eV": {"r²SCAN+rVV10": -0.17, "HSE06-D3(BJ)": -0.24, "rev-vdW-DF2": -0.2, "RPBE": 0.02, "ωB97M-V on a cluster": -0.19}, "agreement": "The slab's 3 methods with dispersion agree on the sign, and span 0.07 eV, or 41% of r²SCAN+rVV10's value.", "zero_point_term_to_add_eV": {"r²SCAN+rVV10": 0.02}}, {"quantity": "reaction energy", "definition": "The energy of the path's end less that of the reactants apart. It's negative where the step releases energy. The product is the minimum in which this path ends, and may not be the lowest.", "eV": {"r²SCAN+rVV10": -0.58, "HSE06-D3(BJ)": -0.5, "rev-vdW-DF2": -0.54, "RPBE": -0.15, "ωB97M-V on a cluster": -0.61}, "agreement": "The slab's 3 methods with dispersion agree on the sign, and span 0.08 eV, or 14% of r²SCAN+rVV10's value. RPBE, without dispersion, has the same sign as r²SCAN+rVV10.", "zero_point_term_to_add_eV": {"r²SCAN+rVV10": 0.07}}], "rate_constants": {"about": "log₁₀ of rates in s⁻¹ over one saddle at one site, by harmonic transition-state theory. Each takes its method's energies, and r²SCAN+rVV10's quantum vibrations of the atoms that the zero-point terms cover, with those under 50 cm⁻¹ raised to that. The spread is that of the methods with dispersion. It isn't the whole error, since tunnelling, other paths, anharmonic motion and the other atoms' entropy are left out. None is given where a barrier is too low for the theory, or from a molecule that the method binds by under 3kT. They haven't been checked against measurements, and aren't rates of growth or etching.", "tables": [{"of": "From the gas over the saddle. It's for a free site and an ideal gas at 1 Torr, and holds while adsorbed molecules mostly desorb again. None is given where they would mostly fill the site.", "rates": [{"celsius": 25, "log10_per_second": {"r²SCAN+rVV10": -16.8, "HSE06-D3(BJ)": -17.7, "rev-vdW-DF2": -14.3, "RPBE": -26.7, "ωB97M-V on a cluster": -19.7}, "spread_in_decades": 5.4}, {"celsius": 250, "log10_per_second": {"r²SCAN+rVV10": -8.3, "HSE06-D3(BJ)": -8.8, "rev-vdW-DF2": -6.9, "RPBE": -14.0, "ωB97M-V on a cluster": -10.0}, "spread_in_decades": 3.1}, {"celsius": 600, "log10_per_second": {"r²SCAN+rVV10": -3.7, "HSE06-D3(BJ)": -4.0, "rev-vdW-DF2": -2.9, "RPBE": -7.1, "ωB97M-V on a cluster": -4.7}, "spread_in_decades": 1.8}]}, {"of": "From the path's start over the saddle. The molecule can desorb instead, so this doesn't rank gases by how readily they react.", "rates": [{"celsius": 25, "log10_per_second": {"r²SCAN+rVV10": -9.9, "HSE06-D3(BJ)": -12.0, "rev-vdW-DF2": -8.0, "RPBE": null, "ωB97M-V on a cluster": -13.1}, "spread_in_decades": 5.1}, {"celsius": 250, "log10_per_second": {"r²SCAN+rVV10": -0.6, "HSE06-D3(BJ)": -1.8, "rev-vdW-DF2": 0.6, "RPBE": null, "ωB97M-V on a cluster": -2.4}, "spread_in_decades": 3.0}]}, {"of": "Backwards from the path's end over the saddle.", "rates": [{"celsius": 25, "log10_per_second": {"r²SCAN+rVV10": -15.3, "HSE06-D3(BJ)": -14.8, "rev-vdW-DF2": -12.1, "RPBE": -17.9, "ωB97M-V on a cluster": -18.7}, "spread_in_decades": 6.6}, {"celsius": 250, "log10_per_second": {"r²SCAN+rVV10": -3.0, "HSE06-D3(BJ)": -2.7, "rev-vdW-DF2": -1.2, "RPBE": -4.5, "ωB97M-V on a cluster": -4.9}, "spread_in_decades": 3.7}, {"celsius": 600, "log10_per_second": {"r²SCAN+rVV10": 3.6, "HSE06-D3(BJ)": 3.8, "rev-vdW-DF2": 4.7, "RPBE": 2.7, "ωB97M-V on a cluster": 2.4}, "spread_in_decades": 2.3}]}]}, "notes": ["Where two minima follow each other on the path, the saddle between them wasn't located. They can differ in conformation or in bonding.", "A separate search over sites and conformers found no product of this equation alone that lies more than 0.05 eV below this path's."], "states": {"about": "All of these are r²SCAN+rVV10's, unless a key names another method. An atom's number is its place in the cell, and a bonded neighbour is any atom within about 1.3 times the sum of the covalent radii, which at a saddle can be a mere contact. Energies count from the surface before the step, with any arriving gas far away. An imaginary wavenumber is from DFT's curvature along a direction that the optimiser's model gave, so its size is roughly a lower limit. Stiff vibrations are the harmonic ones above 1300 cm⁻¹, of the atoms around the reacting bonds alone. A slab's gap and edges are those of the whole thin slab at its k-points, surface states and underside included, so they aren't the material's own. Those points omit Γ, so they can overstate even the slab's gap, and serve only to compare states. Where a molecule has no bound empty level, its LUMO is a state of its box. The dipole is the whole cell's, and is positive where its positive end is on top. Bader's charges are left out where their basins were doubtful, and on a slab with covalent bonds between like atoms, where their signs can mislead. Hirshfeld's are on another scale, and are usually several times smaller. ", "in_order": [{"state": "the surface before the step", "is": "a minimum", "lengths_Å": {"Si49–Si41": 2.34}, "stiff_vibrations_per_cm": [2167], "bonded_neighbours_Å": {"Si41": "Si49 2.34, Si37 2.36, Si50 2.36, Si34 2.37", "Si49": "Br80 2.23, Br81 2.24, Si48 2.34, Si41 2.34"}, "hirshfeld_charges_e": {"Si41": -0.01, "Si49": 0.14}, "gap_eV": {"r²SCAN+rVV10": 1.73, "HSE06-D3(BJ)": 2.16}, "band_edges_from_the_vacuum_eV": {"r²SCAN+rVV10": {"highest_filled": -5.41, "lowest_empty": -3.68}, "HSE06-D3(BJ)": {"highest_filled": -5.67, "lowest_empty": -3.51}}, "dipole_e_Å": -0.06}, {"state": "the arriving gas", "is": "a molecule of HBr", "lengths_Å": {"Br83–H84": 1.42}, "stiff_vibrations_per_cm": [2650], "bonded_neighbours_Å": {"Br83": "H84 1.42", "H84": "Br83 1.42"}, "hirshfeld_charges_e": {"Br83": -0.09, "H84": 0.09}, "homo_lumo_gap_eV": {"r²SCAN+rVV10": 6.77, "HSE06-D3(BJ)": 7.31}}, {"state": "the path's start", "is": "a minimum", "energy_eV": -0.17, "lengths_Å": {"Si49–Br83": 5.19, "Si41–H84": 4.41, "Br83–H84": 1.43, "Si49–Si41": 2.34}, "stiff_vibrations_per_cm": [2176, 2510], "bonded_neighbours_Å": {"Si41": "Si49 2.34, Si37 2.36, Si50 2.36, Si34 2.37", "Si49": "Br81 2.24, Br80 2.25, Si41 2.34, Si48 2.34", "Br83": "H84 1.43", "H84": "Br83 1.43"}, "hirshfeld_charges_e": {"Si41": -0.01, "Si49": 0.14, "Br83": -0.07, "H84": 0.04}, "gap_eV": {"r²SCAN+rVV10": 1.73, "HSE06-D3(BJ)": 2.16}, "dipole_e_Å": -0.21}, {"state": "the saddle", "is": "a saddle", "energy_eV": 1.16, "lengths_Å": {"Si49–Br83": 3.42, "Si41–H84": 1.75, "Br83–H84": 2.14, "Si49–Si41": 2.88}, "angles_deg": {"H84–Br83–Si49": 22, "Si41–Si49–Br83": 63, "Br83–H84–Si41": 116, "Si49–Si41–H84": 31}, "imaginary_wavenumber_per_cm": 319, "stiff_vibrations_per_cm": [1426, 2232], "bonded_neighbours_Å": {"Si41": "H84 1.75, Si50 2.36, Si34 2.36, Si37 2.38, Si49 2.88", "Si49": "H84 1.65, Br81 2.20, Br80 2.21, Si48 2.33, Si41 2.88", "Br83": "none", "H84": "Si49 1.65, Si41 1.75"}, "hirshfeld_charges_e": {"Si41": 0.09, "Si49": 0.21, "Br83": -0.23, "H84": -0.06}, "gap_eV": {"r²SCAN+rVV10": 1.37, "HSE06-D3(BJ)": 1.83}, "dipole_e_Å": -0.31}, {"state": "intermediate 1", "is": "a minimum", "energy_eV": 1.02, "lengths_Å": {"Si49–Br83": 3.54, "Si41–H84": 1.68, "Br83–H84": 2.73, "Si49–Si41": 3.26}, "other_bonds_since_the_reactants": "Si41–Br83 and Si49–H84 formed"}, {"state": "the path's end", "is": "a minimum", "energy_eV": -0.58, "lengths_Å": {"Si49–Br83": 2.23, "Si41–H84": 1.48, "Br83–H84": 2.8, "Si49–Si41": 4.09}, "stiff_vibrations_per_cm": [2170, 2185], "bonded_neighbours_Å": {"Si41": "H84 1.48, Si37 2.32, Si50 2.34, Si34 2.35", "Si49": "Br80 2.23, Br83 2.23, Br81 2.24, Si48 2.42", "Br83": "Si49 2.23", "H84": "Si41 1.48"}, "hirshfeld_charges_e": {"Si41": 0.04, "Si49": 0.23, "Br83": -0.03, "H84": -0.1}, "gap_eV": {"r²SCAN+rVV10": 1.8, "HSE06-D3(BJ)": 2.24}, "dipole_e_Å": -0.14}]}, "structures": {"about": "Positions in Å of the reacting groups and the atoms that hold them, with the vacuum along +z. The minima and saddles are r²SCAN+rVV10's. The slab is periodic in its plane, so two bonded atoms may be printed a cell apart.", "the path's start": "Si34 2.70 8.20 12.47; Si37 5.40 5.38 12.31; Si41 4.14 6.79 13.72; Si48 1.38 4.00 13.72; Si49 2.76 5.39 15.00; Si50 5.95 7.67 14.95; Br80 1.40 6.57 16.34; Br81 3.96 4.33 16.56; Br83 3.56 8.96 18.68; H84 2.95 8.02 17.78", "the saddle": "Si34 2.69 8.24 12.46; Si37 5.36 5.35 12.35; Si41 4.19 6.92 13.72; Si48 1.38 3.99 13.64; Si49 2.41 5.29 15.29; Si50 6.03 7.64 14.99; Br80 0.67 5.74 16.58; Br81 3.96 4.53 16.64; Br83 2.96 8.49 16.36; H84 3.07 6.79 15.05", "the path's end": "Si34 2.70 8.17 12.41; Si37 5.46 5.41 12.18; Si41 4.17 6.75 13.57; Si48 1.30 3.97 13.94; Si49 1.64 4.85 16.16; Si50 5.88 7.64 14.88; Br80 -0.45 5.13 16.88; Br81 2.52 3.33 17.56; Br83 2.61 6.78 16.73; H84 3.36 5.71 14.26"}, "run_times": ["search for the lowest product with the learned potential PET-MAD and D3(BJ), 2 runs (82 to 84 atoms): 237 to 323 s each on 16 vCPUs (AMD EPYC).", "relaxations with the learned potential PET-MAD and D3(BJ) (82 atoms): 131 s on 8 vCPUs (AMD EPYC).", "search for the step's paths with the learned potential PET-MAD and D3(BJ) (84 atoms): 1,879 s on 16 vCPUs (Intel Xeon).", "starts for a second search with the learned potential PET-MAD and D3(BJ) (84 atoms): 351 s on 8 vCPUs (Intel Xeon).", "searches for saddles and their ends with a learned potential, and not DFT (84 atoms): 20 s on one shared H100.", "single points on a second search's paths with the learned potential PET-MAD and D3(BJ) (84 atoms): 23 s on 4 vCPUs (AMD EPYC).", "first guesses at the step's saddles with the learned potential PET-MAD and D3(BJ) (84 atoms): 298 s on 16 vCPUs (AMD EPYC).", "relaxations with a learned potential, and not DFT (84 atoms): 52 s on one shared H100.", "checks of the proposed structures with the learned potential PET-MAD and D3(BJ) (84 atoms): 17 s on 8 vCPUs (Intel Xeon).", "single points of a molecule or a capped cluster in HSE06-D3(BJ), ωB97M-V, r²SCAN+rVV10, in a triple-zeta basis, in PySCF, 2 runs (2 to 20 atoms): 10 to 195 s each on 8 vCPUs (AMD EPYC).", "single points of a molecule or a capped cluster in HSE06-D3(BJ), ωB97M-V, r²SCAN+rVV10, in a triple-zeta basis, in PySCF, 3 runs (22 atoms): 199 to 252 s each on 16 vCPUs (AMD EPYC)."]}